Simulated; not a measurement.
{"formula": "Zr2InC", "space_group": "P6_3/mmc", "property": "the elastic constants, and the bulk, shear and Young's moduli", "method": {"name": "small strains, starting from the crystal as relaxed in optB88-vdW", "program": "VASP 6.6.1", "run_in": "optB88-vdW", "as_run": ["VASP strained the relaxed crystal, in optB88-vdW."], "in_general": "The cell is strained slightly along each independent direction, its atoms are relaxed, and the elastic constants are read from the stresses, in the ground state's own method and magnetic order. The moduli are Hill's means for a dense polycrystal at 0 K. They say how a perfect crystal gives at first, and nothing of when it yields or breaks. Our DFT code, VASP or ABINIT gives the forces and stresses, and our own scripts fit the constants to them. Outside our DFT code they also relax the atoms, and they correct VASP's stress for its cutoff."}, "notes": ["VASP strained the relaxed crystal, in optB88-vdW."], "values": {"bulk_modulus_in_GPa": 121, "shear_modulus_in_GPa": 82, "Young's_modulus_in_GPa": 202}, "structure": {"cell": {"a": 3.365, "c": 15.034}, "sites": [["Zr", "4f", "1/3", "2/3", 0.5823], ["In", "2c", "1/3", "2/3", 0.25], ["C", "2a", 0, 0, 0]], "relaxed_in": "optB88-vdW", "starting_structure": "a calculated one from the Materials Project"}, "notes_on_the_results": {"notes": ["Elastic constants in GPa (atoms relaxed under strains of about 2%, x along a and y in the plane of a and b): C₁₁ = 250, C₁₂ = 64.4, C₁₃ = 61.4, C₃₃ = 219, C₄₄ = 72.3.", "A polycrystal, by Hill's mean: bulk modulus 121 GPa, shear modulus 82.5 GPa, Young's modulus 202 GPa, Poisson's ratio 0.22."]}, "run_times": {"this_calculation": ["The learned potential PET-OMat, finite-difference Hessian to precondition DFT's relaxation, 4 runs (8 atoms): 10 to 11 s each on 4 vCPUs (AMD EPYC), summing to 42 s.", "VASP, optB88-vdW relaxation in a fixed cell for the elastic constants, 4 runs (8 atoms, 2,000 k-points, 3 steps): 9.2 to 71 min each on 16 vCPUs, summing to 2.2 h.", "Together these used 36 vCPU-hours."]}}